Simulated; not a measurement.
{"material": "amorphous Si₉₀Y₁₀ oxynitride with 63% N", "nominal_atomic_percent": {"N": 37.63, "O": 22.1, "Si": 36.25, "Y": 4.03}, "how_its_cells_were_made": "The learned potential PET-MAD-S 1.6 cooled 6 melts of about 101 atoms (starting temperature 3500 to 4200 K) at 77 to 93 K/ps, with its pressure corrected to DFT's, to 45% of their starting temperature, and then to 300 K in a few ps. VASP, in r²SCAN+rVV10 without spin, then relaxed each glass's atoms and volume at 0 K. Springs kept the hot anions from pairing. So fast a quench leaves more disorder than a real glass has, and the composition may really crystallise or unmix.", "cell": "Number 3 of 6. One cell's values scatter about the glass's.", "atoms_in_the_cell": {"N": 38, "O": 23, "Si": 37, "Y": 4}, "structure": {"method": "A learned potential's quench, last relaxed in r²SCAN+rVV10 by our DFT code.", "cubic_cell_side_angstrom": 10.711, "positions_angstrom": {"N": [[4.41, 2.5, 5.37], [8.89, 4.47, 7.65], [9.66, 7.75, 1.19], [8.95, 9.82, 7.29], [5.8, 3.82, 8.23], [8.38, 7.71, 9.16], [5.57, 7.91, 9.3], [1.76, 3.54, 5.45], [7.62, 8.87, 3.23], [5.81, 10.58, 4.77], [1.94, 8.88, 2.62], [9.91, 6.98, 7.01], [3.15, 9.32, 5.38], [6.03, 1.87, 10.13], [9.6, 2.59, 5.56], [8.41, 3.54, 3.14], [9.94, 0.37, 9.61], [7.11, 6.17, 2.52], [8.22, 0.72, 3.8], [8.1, 1.81, 8.07], [1.19, 10.12, 7.72], [2.93, 6.19, 5.99], [0.02, 8.25, 9.15], [3.02, 3.25, 7.89], [10.13, 5.75, 9.77], [5.36, 7.72, 4.61], [1.58, 6.21, 0.81], [2.99, 0.4, 1.09], [2.09, 9.33, 10.41], [7.94, 6.64, 5.14], [0.21, 2.36, 7.94], [4.52, 10.38, 9.6], [1.01, 5.06, 7.62], [3.01, 8.13, 8.33], [5.79, 0.05, 1.76], [0.09, 5.33, 4.9], [6.84, 2.55, 5.27], [7.22, 10.21, 9.61]], "O": [[10.34, 4.57, 1.42], [1.98, 1.16, 9.47], [8.59, 10.3, 1.19], [5.42, 5.05, 5.53], [0.21, 2.86, 3.26], [6.8, 5.88, 10.42], [0.36, 0.0, 1.42], [4.84, 6.92, 1.39], [5.67, 1.2, 7.37], [4.25, 3.84, 10.45], [4.99, 6.8, 7.1], [3.41, 0.4, 3.51], [4.57, 2.36, 1.8], [5.14, 9.39, 7.01], [9.55, 2.07, 1.05], [3.63, 5.61, 8.85], [1.05, 10.42, 4.85], [1.28, 3.83, 10.03], [2.6, 1.09, 6.45], [6.67, 3.83, 1.1], [10.25, 7.91, 4.46], [5.7, 4.04, 3.34], [7.07, 8.24, 0.73]], "Si": [[1.51, 8.86, 8.86], [9.79, 0.54, 0.6], [4.24, 4.02, 8.82], [7.03, 7.29, 3.92], [7.03, 8.52, 9.74], [3.01, 0.11, 10.17], [4.64, 9.03, 8.5], [5.69, 1.35, 5.75], [0.17, 3.48, 4.77], [10.12, 5.55, 8.03], [4.22, 0.81, 2.13], [9.59, 6.65, 5.34], [9.79, 3.23, 2.15], [7.05, 4.44, 2.56], [5.96, 0.23, 10.56], [2.02, 10.35, 6.25], [1.51, 5.18, 5.97], [9.77, 7.33, 10.25], [6.36, 6.64, 1.03], [6.43, 2.25, 8.43], [2.41, 9.85, 3.91], [8.5, 0.19, 8.59], [0.57, 5.06, 0.13], [5.39, 3.01, 0.54], [0.59, 0.85, 8.65], [9.48, 8.34, 7.95], [3.42, 6.65, 7.6], [4.66, 6.44, 5.52], [1.39, 3.56, 8.42], [1.75, 9.91, 1.3], [5.57, 3.61, 4.86], [9.3, 2.86, 7.33], [6.85, 10.52, 3.28], [4.89, 9.24, 5.4], [8.4, 8.75, 1.67], [8.28, 2.31, 4.41], [2.98, 2.63, 6.25]], "Y": [[6.94, 5.78, 8.26], [0.56, 6.93, 2.62], [9.44, 9.92, 4.98], [3.36, 7.1, 10.7]]}}, "density": {"method": "The volume that VASP's r²SCAN+rVV10 gave after the learned potential's quench.", "known_error": "It was 4% from the measured density (root mean square) in 45 oxide glasses and dense films.", "g_per_cm3": 3.1}, "thermal_conductivity": {"method": "Calculated by the harmonic theory of Allen and Feldman, in r²SCAN+rVV10 without spin, by our plane-wave PAW DFT code. That relaxed the cell's atoms again at its volume, to 0.003 eV/Å, and found its force constants by perturbation theory, at 500 eV and Γ. They were interpolated to 4×4×4 wavevectors, with the long-ranged forces of the Born charges. A mode's diffusivity sums its couplings to the others by the heat flux, and we gave that sum's delta function a Gaussian's standard deviation of 1.7 meV, which is four spacings of the lower half of the modes. The modes have Bose–Einstein statistics, and the structure is frozen at every temperature. Anharmonicity, the long free paths of sound waves, any electrons' heat and a film's interfaces are left out.", "known_error": "It usually reads low, and it failed its check on films. For about 55 bulk oxide glasses at room temperature, it gave a median 0.8 of the measured value, and 0.65 to 1.1 for eight in ten. About a quarter of those were measured as diffusivities, which we multiplied by our own heat capacities. For 19 oxide and nitride films the median was 0.8 too, but that range was 0.5 to 1.6, and it predicted the changes between one laboratory's films no better than assuming none. In–Zn and In–Ga–Zn oxides read 0.45 to 0.75, and no oxide of Hf or Zr could be checked. Other temperatures are nearly unchecked, and the cold values can be much lower still, as Si₃N₄'s was at 100 K.", "at_300_k_w_per_m_k": 1.09, "along_x_y_and_z_at_300_k_w_per_m_k": [1.03, 1.09, 1.15], "by_temperature_w_per_m_k": {"100 K": 0.41, "150 K": 0.653, "200 K": 0.841, "250 K": 0.983, "300 K": 1.09, "400 K": 1.24, "500 K": 1.33, "600 K": 1.39}}, "dielectric_response": {"method": "Perturbation theory in r²SCAN+rVV10 by our DFT code, on a shifted 2×2×2 mesh, with the ions' part from the harmonic modes at Γ. One soft mode can dominate that part in a cell.", "known_error": "These weren't themselves checked against measurements. In 356 oxide cells both constants were a median 2% above those of a method in VASP, whose static constant erred by about 25% against measured oxides. That one was 1.6 to 1.8 times too high for five of nine films with much La or Zr, and only 0.4 to 0.6 of the four highest measured constants, those of Nb₂O₅, SrTa₂O₆, LaLuO₃ and a bismuth borate.", "electronic_dielectric_constant": 3.53, "static_dielectric_constant": 7.96, "mean_born_charges_e": {"N": -2.35, "O": -1.96, "Si": 3.24, "Y": 3.67}}, "run_times": ["r²SCAN+rVV10 relaxation, perturbation theory with a field and Allen–Feldman sums in our DFT code (102 atoms): 355 s on 16 vCPUs (AMD EPYC)."]}